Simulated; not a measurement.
{"formula": "Ti3FeNi12", "space_group": "P4/mmm", "property": "relaxed structure and formation energy", "method": {"name": "r²SCAN", "program": "dft", "known_error": "On magnetic metals in our tests, it missed measured formation enthalpies by 0.08 eV per atom and volumes by 2% on average. Its competing phases and elements may have used any of our builds. Put on one zero, their energies agreed within 0.13 meV per atom in nine of ten, but about one magnetic run in fifty ended in another state."}, "notes": ["A learned potential took the relaxation's first steps, and DFT finished it. No distortion of lower symmetry was looked for, except any that an order of spins or orbitals brings, so the crystal may be unstable against one.", "The hull is built from a list of measured and predicted phases of these elements, in the same method. Most of those were relaxed by a learned potential and then loosely by DFT, which in a few left the potential's cell as it was.", "In our tests the cohesive energies of 22 transition metals missed by 0.4 eV per atom on average, and a compound carries its elements' errors in proportion.", "The states at the Fermi level are averaged over about 0.1 eV.", "A label such as Ti1 counts that element's sites, in the structure's order.", "The formation energy is relative to ω-Ti (lower in r²SCAN than its usual form), ferromagnetic bcc Fe and ferromagnetic fcc Ni.", "Our list of phases has no other structure of this formula, so none was compared.", "r²SCAN puts the magnetic metals Cr, Fe and Co too low in energy beside many of their compounds, so one that has been made can seem unstable, most of all where that element is among its competing phases. In our tests, the formation energies of CoSb, Co₂P, Zr₂Co, HfCo₂, FeGe, FeSi and Cr₃Si lay about 0.1 to 0.2 eV per atom above measured ones, but those of Pt's alloys with Cr or Fe (CrPt₃, FePt, FePt₃ and Fe₃Pt) lay about as far below.", "r²SCAN can give a metal moments that are too large, or that the real one lacks, and can choose the wrong order."], "caution": "Some of these results are doubtful; see the notes after them.", "values": {"formation_energy_eV_per_atom": -0.363, "energy_above_hull_meV_per_atom": 19, "cohesive_energy_eV_per_atom": 5.02, "band_gap_eV": 0.0, "states_at_fermi_level_per_eV_per_atom": 0.27, "unenhanced_sommerfeld_coefficient_mJ_per_K2_per_mol_of_atoms": 0.63, "density_g_per_cm3": 8.33, "volume_Å3_per_atom": 11.26, "magnetic_order": "antiferromagnetic", "kind_of_order_is_decided_in_this_method": false, "net_moment_μB_per_formula_unit": 0.0, "dimensions_of_bonding": 3, "is_polar": false, "nearest_neighbours_Å": {"Fe–Ni": 2.48, "Ni–Ni": 2.48, "Ti–Ni": 2.51}, "neighbours": {"Ti1 and Ti2": "12 Ni at 2.51 to 2.54 Å [cuboctahedron]", "Fe": "12 Ni (8 at 2.48 and 4 at 2.52 Å) [cuboctahedron]", "Ni1, Ni3 and Ni4": "4 Ti at 2.52 to 2.54 Å and 8 Ni at 2.52 to 2.54 Å [cuboctahedron]", "Ni2": "8 Ni at 2.48 Å and 4 Fe at 2.52 Å [cuboctahedron]", "Ni5": "2 Fe at 2.48 Å, 8 Ni (2 at 2.48, 4 at 2.52 and 2 at 2.54 Å) and 2 Ti at 2.51 Å [cuboctahedron]"}, "shortest_distances_of_other_pairs_Å": {"Ti–Fe": 3.51, "Ti–Ti": 3.56, "Fe–Fe": 3.56}, "lowest_mixture_of_other_formulas": [{"formula": "TiNi3", "space_group": "P6_3/mmc", "share_of_atoms": 0.75, "formation_energy_eV_per_atom": -0.465, "structure_is_from": "the Materials Project"}, {"formula": "FeNi3", "space_group": "Pm-3m", "share_of_atoms": 0.25, "formation_energy_eV_per_atom": -0.13, "structure_is_from": "the Materials Project"}], "energy_above_that_mixture_meV_per_atom": 19}, "structure": {"cell": {"a": 3.559, "c": 14.219}, "sites": [["Ti", "1a", 0, 0, 0], ["Ti", "2g", 0, 0, 0.2533], ["Fe", "1b", 0, 0, 0.5], ["Ni", "1c", 0.5, 0.5, 0], ["Ni", "1d", 0.5, 0.5, 0.5], ["Ni", "2h", 0.5, 0.5, 0.2511], ["Ni", "4i", 0, 0.5, 0.1256], ["Ni", "4i", 0, 0.5, 0.3782]], "relaxed_in": "r²SCAN", "before_relaxation": {"source": "a calculated one from the Alexandria database", "space_group": "P4/mmm", "cell": {"a": 3.589, "c": 14.411}, "sites": [["Ti", "1a", 0, 0, 0], ["Ti", "2g", 0, 0, 0.2536], ["Fe", "1b", 0, 0, 0.5], ["Ni", "1c", 0.5, 0.5, 0], ["Ni", "1d", 0.5, 0.5, 0.5], ["Ni", "2h", 0.5, 0.5, 0.2509], ["Ni", "4i", 0, 0.5, 0.1255], ["Ni", "4i", 0, 0.5, 0.378]]}}, "notes_on_the_results": {"notes": ["The relaxed crystal is itself among the listed phases, one from Alexandria.", "The magnetic order is undecided, since the lowest states are too close to rank with confidence."]}, "run_times": {"relaxation_and_ground_state": ["The learned potential PET-OMat, first guess at the structure, which DFT may not use (16 atoms): 8 s on 4 vCPUs (AMD EPYC).", "r²SCAN single point, 4 runs (16 atoms): from 25 s (50 k-points, spin-polarised) to 55 s (256 k-points, spin-polarised, light settings) on 4 vCPUs (Intel Xeon), summing to 2.6 min.", "r²SCAN single point, 9 runs (spin-polarised): from 11 s (32 atoms, 128 k-points, light settings) to 76 s (32 atoms, 676 k-points) on 16 vCPUs, summing to 4.9 min.", "r²SCAN relaxation (16 atoms, 256 k-points, spin-polarised, 5 steps): 27 s on 16 vCPUs (Intel Xeon).", "r²SCAN single point with band energies (32 atoms, 676 k-points, bands at 96 k-points, spin-polarised): 5.0 min on 16 vCPUs (Intel Xeon).", "Together these used 3.0 vCPU-hours."]}}